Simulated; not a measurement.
{"formula": "Li2NiMnTi2O8", "space_group": "C2/m", "property": "band gap", "method": {"name": "HSE06, without phonons or spin–orbit coupling", "program": "dft", "known_error": "In our tests on 44 magnetic insulators of 3d metals, HSE06 missed the measured gap, mostly an edge of absorption, by 0.7 eV on average, and was usually too wide."}, "notes": ["Whether the gap is direct is judged in the zone of the magnetic cell, which is twice as large as the crystal's primitive cell and folds its bands.", "Excitations within a partly filled d shell can absorb light far below this gap.", "The remaining notes are on the crystal's structure and ground state.", "r²SCAN+U can choose the wrong magnetic order, or give one to a crystal that really has none."], "caution": "The crystal's structure or ground state is in some doubt; see the notes after the results.", "structure": {"cell": {"a": 10.057, "b": 5.913, "c": 5.885, "beta": 124.95}, "sites": [["Li", "4i", 0.377, 0, 0.1403], ["Ni", "2a", 0, 0, 0], ["Mn", "2c", 0, 0, 0.5], ["Ti", "4f", 0.25, 0.25, 0.5], ["O", "4i", 0.236, 0, 0.7158], ["O", "4i", 0.2481, 0, 0.2839], ["O", "8j", 0.0138, 0.2237, 0.2808]], "relaxed_in": "r²SCAN+U (U = 2.4 eV on Ni, 1.7 eV on Mn and 1.4 eV on Ti)", "starting_structure": "a calculated one from the Materials Project"}, "values": {"band_gap_eV": 2.72, "gap_type": "indirect", "least_direct_gap_eV": 2.79, "sizes_of_the_largest_moments_within_atomic_spheres_μB": {"Mn": 2.66, "Ni": 1.68}}, "ground_state": {"method": "r²SCAN+U", "program": "dft", "energy_above_hull_meV_per_atom": 30, "band_gap_eV": 1.68, "magnetic_order": "antiferromagnetic"}, "notes_on_the_results": {"notes": ["The remaining notes are on the crystal's structure and ground state.", "In rougher runs, whose k-points may differ, another magnetic order lies only 2.4 meV per Ni or Mn atom above the one that is given, and has a gap in r²SCAN+U that is about 0.5 eV narrower."]}, "run_times": {"this_property": ["HSE06 single point with band energies (28 atoms, 24 k-points, bands at 6 k-points, spin-polarised): 58 s on 16 vCPUs (AMD EPYC)."]}}